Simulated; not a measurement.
{"fragment": "SiH3", "formula": "SiH3", "covered_by": "I*, 7 in the cell, or 6.3 a nm²", "face": "Mo(321)", "about": "Part of a network of reactions for the thermal atomic layer deposition of Mo on itself. The slab was cut from the crystal at rev-vdW-DF2's lattice (a = 3.149 Å), and is 8.2 Å thick, with its lowest 45% of atoms held. It has narrow (110) terraces, between close-packed steps. In rev-vdW-DF2's tests of this slab with Cl, CO and an adatom, a finer k-mesh than the energies' moved an energy of adsorption by up to 0.02 eV (0.9%), a wider cell (where the site was the same) by 0.010 eV (0.5%), and more held layers by 0.007 eV (0.4%), where the percentages are of those energies' mean size.", "method": "Plane-wave PAW DFT in our DFT code. rev-vdW-DF2 made the structures and vibrations, from starts that learned potentials proposed, and r²SCAN+rVV10, optB88-vdW and RPBE are single points on those structures. optB88-vdW is close kin to rev-vdW-DF2, so their agreement shows little. RPBE has no dispersion, so it binds large fragments too weakly, to the slab and to each other. A star marks what is adsorbed. Energies are electronic, with no zero-point energy unless they say so. PET-MAD ran with D3 dispersion. The slab is Mo66, with its lowest 30 atoms held, in a cell of 1.11 nm² by 25 Å, with a dipole correction. Its k-mesh is 2×2 shifted for structures and 3×3 for energies, which are extrapolated from a Gaussian smearing of 0.2 eV. Each energy had a search for lower electronic states. rev-vdW-DF2's also tested for a magnet, and the other methods have spin only where it found one. In a bond or a structure the slab's atoms are marked (s) and the layer's (l), and z is from the slab's highest atom under the layer alone. Atoms count as bonded within 1.22 times the sum of their covalent radii plus 0.1 Å, and hollows of different stacking aren't told apart. Wavenumbers are with the slab held still, so by the reduced mass the stretch of a bond to one of its atoms is too low, by up to about half where that atom is much the lighter. The layer is held still too, so the stretch of a heavy atom's bond to one of its light atoms can be several times too low. The layer's copies are spectators, and whatever the equation names is added to them. Every structure has that same count, which stay whole on the slab but are arranged anew, and its energy is taken against the layer alone, as its own search arranged it, which needn't be the lowest way. What is added can squeeze the spectators into the rest of a small cell, which can cost more than on a wide face at this coverage. Only a metal atom that is added, bare or in a complex, may bond to spectators, and not if one of its ligands is their like. Any other bond to one counts as another species, and so as another step. Whether such a layer would form, or last at a process's temperature, isn't tested here.", "the_layer_alone_in_rev-vdW-DF2": {"copies_by_their_bonds": {"I to 3 Mo": 3, "I to 2 Mo": 3, "I to 5 Mo": 1}}, "known_errors": ["Against 9 binding energies of H, O and small molecules on Ru, Rh and Ir, derived from measurements, the mean absolute error was 0.33 eV (29% of the mean size) in rev-vdW-DF2, 0.49 (43%) in r²SCAN+rVV10, 0.33 (29%) in optB88-vdW and 0.29 (25%) in RPBE. In rev-vdW-DF2, all of them were too strong. RPBE's error is mostly that of NH₃ and two alkanes, which it binds too weakly or not at all. In rev-vdW-DF2, 7 differences between them of over 0.2 eV (0.61 on average) were 25% off, and 100% had the right sign. So rev-vdW-DF2 missed our pass mark (0.2 eV and 25%, with differences under 50% off and 85% right in sign). Trends between faces are barely tested. No measured case had a halogen, a precursor or a large ligand, or was on Mo or a compound.", "That check is of clean faces. Among spectators only two values were checked, water's binding among O on Ru and CO's barrier to burning among O on Rh (with 0.44 of a layer, against the measured 0.5), and the mean absolute error was 0.18 eV (20% of the mean size) in rev-vdW-DF2, 0.33 (37%) in r²SCAN+rVV10, 0.18 (21%) in optB88-vdW and 0.27 (30%) in RPBE. These are too few for a pass.", "A lower arrangement may exist. A fragment that is no step's reactant has seldom had such a start.", "Of 161 random states and tops on covered faces, a search twice as long from another seed found one lower by over 0.1 eV for 29 (18%), by 1.12 eV at most, and only a higher one for 25. It found one for 1 of the 2 that had none.", "In 14 random cases with no spin in the narrower cells, VASP's r²SCAN+rVV10 gave the saddles' heights over their two ends within 0.008 eV of this program's on average (1.0% of their mean size), and 0.04 eV at worst."], "search": "The learned potential PET-MAD relaxed 68 starts, and then 32 changes to the lowest. Some were set aside, as it bonded to a spectator (17 starts); it broke up (16 starts). Another learned potential relaxed the lowest again. DFT relaxed 5 of the proposed structures.", "reaction": "SiH4(g) → SiH3* + 0.5 H2(g)", "its_energy_eV": {"covered": {"rev-vdW-DF2": -1.62, "r²SCAN+rVV10": -1.84, "optB88-vdW": -1.3, "RPBE": -0.71, "range": "1.13 eV, 83% of their mean size (0.54 eV without RPBE)", "signs": "agree"}, "clean": {"rev-vdW-DF2": -2.44, "r²SCAN+rVV10": -2.74, "optB88-vdW": -2.24, "RPBE": -1.89}}, "rise_from_the_clean_face_eV": {"rev-vdW-DF2": 0.82, "r²SCAN+rVV10": 0.89, "optB88-vdW": 0.95, "RPBE": 1.18, "range": "0.36 eV, 38% of their mean size (0.13 eV without RPBE)", "signs": "agree"}, "in_rev-vdW-DF2": {"bonded": "Si to 6 Mo; H to 1 Mo (×2)", "bonded_on_the_clean_face": "Si to 6 Mo; H to 1 Mo (×2)", "bonds_to_the_slab_Å": {"Si1–Mo(s)": [2.54, 2.6, 2.61, 3.0, 3.09, 3.14], "H2–Mo(s)": [1.83], "H3–Mo(s)": [1.85]}, "own_bonds_Å": {"Si1–H2": 1.68, "Si1–H3": 1.66, "Si1–H4": 1.5}, "bader_charge_e": -0.54, "bader_charges_e": {"Si1": 1.2, "H2": -0.55, "H3": -0.55, "H4": -0.64}, "work_function_eV": {"the_layer_alone": 4.52, "with_it": 4.45}, "wavenumbers_cm-1": "196 257 296 464 551 636 751 1220 1293 1444 1490 2073", "to_the_nearest_spectators_Å": ["H3–I(l) 3.01", "Si1–I(l) 3.66", "Si1–I(l) 3.71"], "structure_Å": "Si1 0.00 0.00 0.67; H2 0.01 -1.56 1.31; H3 1.63 0.23 0.86; H4 -0.32 0.52 2.04; Mo(s) -0.99 0.30 -1.64; Mo(s) 1.00 -1.58 -1.67; Mo(s) 1.94 0.80 -0.87; Mo(s) 0.04 2.76 -0.83; Mo(s) -2.97 -0.35 -0.09; Mo(s) -0.99 -2.32 -0.02; I(l) 3.67 1.71 2.50; I(l) -2.89 2.17 1.27; I(l) 0.39 3.43 2.02"}, "run_times": ["a search for a fragment's layers with the learned potential PET-MAD (78 atoms): 1,413 s on 16 vCPUs (AMD EPYC).", "anneals by molecular dynamics, and relaxations with a learned potential, and not DFT (73 atoms): 92 s on one shared H100.", "relaxations with a learned potential, and not DFT, 2 runs (73 to 77 atoms): 1 to 2 s each on one shared H100.", "rev-vdW-DF2 relaxation of a slab in our DFT code, 10 runs (73 to 77 atoms): 82 to 388 s each on 16 vCPUs (AMD EPYC, Intel Xeon).", "rev-vdW-DF2 single point on a slab in our DFT code, with a search for lower electronic states, 3 runs (73 to 77 atoms): 36 to 488 s each on 16 vCPUs (AMD EPYC, Intel Xeon).", "a search for a fragment's poses with the learned potential PET-MAD (70 atoms): 117 s on 16 vCPUs (AMD EPYC).", "a search for a fragment's poses among spectators with the learned potential PET-MAD (77 atoms): 207 s on 16 vCPUs (AMD EPYC).", "r²SCAN+rVV10 single point on a slab in our DFT code, with a search for lower electronic states, 2 runs (73 to 77 atoms): 234 to 778 s each on 16 vCPUs (AMD EPYC, Intel Xeon).", "optB88-vdW single point on a slab in our DFT code, with a search for lower electronic states, 2 runs (73 to 77 atoms): 87 to 139 s each on 16 vCPUs (AMD EPYC, Intel Xeon).", "RPBE single point on a slab in our DFT code, with a search for lower electronic states, 2 runs (73 to 77 atoms): 60 to 64 s each on 16 vCPUs (AMD EPYC, Intel Xeon).", "rev-vdW-DF2 force constants of an adsorbate by finite differences in our DFT code (77 atoms): 1,064 s on 16 vCPUs (Intel Xeon)."]}